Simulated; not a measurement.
{"formula": "Zn4InGa", "space_group": "F-43m", "property": "optical response and colour of a metal", "method": {"name": "r²SCAN", "program": "dft", "known_error": "In our tests on 21 metals, its reflectance near 633 nm missed the measured one by 4 percentage points in the median, but by 19 to 28 in copper, TiN and AuAl₂, and in an earlier test by 38 in VN."}, "notes": ["The spectrum is that of independent particles, without local fields or spin–orbit coupling. The free electrons' damping isn't calculated, but taken as 0.1 eV. The transitions between bands are smeared by 0.1 eV, and their lifetimes, which would smooth peaks and dips, are left out.", "A reflectance is a flat surface's at normal incidence, and the colour is that of its mirror reflection in daylight. They and ε are means over polarisations. The film is free-standing and has that mean ε, and the sunlight is AM1.5G. The sphere is far smaller than the wavelength, and a value for a range is a mean over photon energy.", "The lowest plasmon is taken as the first energy at which ε₁ rises through zero with an ε₂ under 2, or under 5 if that zero is sharp. The strongest peak of energy loss can lie far higher. Over 8 eV ε₁ often grazes zero, so the plasmon can be many eV wide, and another zero could have counted. Its energy hasn't been tested against measurement."], "structure": {"cell": {"a": 7.423}, "sites": [["Zn", "16e", 0.6246, 0.6246, 0.6246], ["In", "4a", 0, 0, 0], ["Ga", "4c", 0.25, 0.25, 0.25]], "relaxed_in": "r²SCAN", "starting_structure": "a calculated one from the Alexandria database"}, "values": {"unscreened_plasma_energy_of_free_electrons_eV": 9.9, "lowest_plasmon_eV": 12.18, "interband_onset_eV": null, "reflectance_percent": {"450 nm": 91, "550 nm": 92, "633 nm": 92, "650 nm": 92}, "permittivity_at_633_nm": {"ε1": -49, "ε2": 15}, "interband_ε2": {"0.5 eV": 143, "0.75 eV": 163, "1 eV": 94, "1.25 eV": 43, "1.5 eV": 25, "2 eV": 13, "3 eV": 4.3, "5 eV": 0.97}, "plasmonic_quality_−ε1/ε2_at_633_nm": 3.2, "colour_CIELAB": {"L*": 97, "a*": 0, "b*": 1, "C*": 1}, "sunlight_absorbed_by_an_opaque_piece_percent": 8, "daylight_through_a_10_nm_film_percent": 12, "absorption_of_a_small_sphere_in_water_um2_per_um3": {"400 to 700 nm": 2.7, "700 to 1350 nm": 0.59}, "mean_interband_ε2_from_800_to_2500_nm": 92}, "ground_state": {"method": "r²SCAN", "program": "dft", "energy_above_hull_meV_per_atom": 120, "magnetic_order": "none"}, "notes_on_the_results": {"notes": ["With the transitions between bands, the lowest plasmon lies at 12.18 eV, where the mean ε₁ rises through zero and ε₂, with the free electrons' part, is 0.46.", "The mean ε₂ of the transitions between bands is already over 1 at 0.3 eV, the lowest energy that is looked at, so no onset is given. A clear window, in which it stays under 1 just above the plasmon, is looked for only where the plasmon lies under 5 eV.", "The absorption of a small sphere of it in water has no strong, clear peak between 0.5 and 5 eV, but rises to 46 μm² per μm³ by 5 eV. The sphere's plasmon needs ε₁ near −3.5 and a small ε₂."]}, "run_times": {"this_property": ["r²SCAN single point with independent-particle optics (6 atoms, 9×9×9 k-mesh, 71 bands, k·p interpolation between the k-points): 45 s on 4 vCPUs (AMD EPYC)."]}}